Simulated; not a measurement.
{"formula": "NpTiI6", "space_group": "P-31m", "property": "band gap", "method": {"name": "HSE06, without phonons or spin–orbit coupling", "program": "dft", "known_error": "We have no test on such magnets, and in our tests on four magnetic dioxides of actinides HSE06 missed the measured gap by 0.3 eV on average."}, "notes": ["The least direct gap is taken within one spin.", "HSE06's band edges were sought on its k-mesh, at points where the ground state's bands lie at or near their edges, and where its own levels pointed to a narrower gap. So a place that symmetry doesn't fix is usually taken from those bands, and is only rough.", "HSE06 can hold up moments and open a false gap in a compound that is really a metal, as many with one d electron or a mixed valence are.", "Spin–orbit coupling, which is left out, splits a partly filled f shell, and may change this gap markedly.", "Coordinates of k are in the reciprocal axes of the conventional cell.", "The remaining notes are on the crystal's structure and ground state.", "A partly filled 5f shell has several states in r²SCAN, and a calculation can end in one that is up to 0.1 eV per atom above the lowest, with another gap and another ranking of the magnetic orders.", "The ground state's moments on neptunium are the spins alone, without the orbital moments that spin–orbit coupling brings. The real moments on neptunium, and their order, may be quite different, or they may vanish.", "r²SCAN puts the filled 5f levels of neptunium too high and the empty ones too low, so the real gap may be much wider than r²SCAN's, as it was by 1.5 to 2 eV in our tests of three dioxides.", "r²SCAN+U+rVV10 can choose the wrong magnetic order, or give one to a crystal that really has none."], "caution": "The crystal's structure or ground state is in some doubt; see the notes after the results.", "values": {"band_gap_eV": 1.94, "gap_type": "between opposite spins", "valence_top_at": "Γ", "conduction_bottom_at": "near k = (0.32, 0.32, 0.46)", "least_direct_gap_eV": 2.22, "least_direct_gap_at": "K", "band_gap_with_spin_orbit_eV": null, "sizes_of_the_largest_moments_within_atomic_spheres_μB": {"Np": 3.83, "Ti": 0.88}}, "structure": {"cell": {"a": 7.267, "c": 7.279}, "sites": [["Np", "1a", 0, 0, 0], ["Ti", "1b", 0, 0, 0.5], ["I", "6k", 0.3223, 0, 0.2781]], "relaxed_in": "r²SCAN+U+rVV10 (U = 1.4 eV on Ti)", "starting_structure": "a calculated one from the Alexandria database"}, "ground_state": {"method": "r²SCAN+U+rVV10", "program": "dft", "energy_above_hull_meV_per_atom": 39, "band_gap_eV": 0.73, "band_gap_with_spin_orbit_eV": 0.49, "magnetic_order": "ferrimagnetic", "kind_of_order_is_decided_in_this_method": false}, "notes_on_the_results": {"notes": ["The valence top is in the majority spin, and the conduction bottom in the other.", "HSE06 with spin–orbit coupling isn't set up here for magnets. The change that the coupling makes in r²SCAN+U+rVV10 would leave a gap of 1.70 eV, but what it does to this partly filled shell there needn't hold in HSE06.", "The remaining notes are on the crystal's structure and ground state.", "The crystal's relaxation began in space group C2/m with 8 atoms in the primitive cell, and ended within 0.03 Å of the higher symmetry of space group P-31m.", "The magnetic order is undecided, since the lowest states are too close to rank with confidence."]}, "run_times": {"this_property": ["HSE06 single point with band energies, 2 runs (8 atoms, 3×3×3 k-mesh, bands at 8 k-points, spin-polarised): 5.5 to 7.4 min each on 16 vCPUs (Intel Xeon).", "PBEsol+U single point, 2 runs (8 atoms, 8 k-points, spin-polarised): 27 to 38 s each on 4 vCPUs (Intel Xeon).", "PBEsol+U search for the lowest filling of the orbitals (8 atoms, 8 k-points, spin-polarised, light settings): 2.2 min on 4 vCPUs (Intel Xeon).", "Together these used 3.7 vCPU-hours."]}}